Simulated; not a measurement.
{"formula": "BaMg2P2", "space_group": "P-3m1", "property": "pair of antisites", "of": {"defect": "Ba and Mg on each other's sites", "charge": 0}, "method": {"name": "r²SCAN+rVV10 supercell, relaxed in a fixed cell", "program": "dft", "known_error": "It wasn't checked against measurement; in our tests larger cells changed it by up to 0.52 eV, and may change it by more where the two atoms aren't neighbours or leave their sites."}, "notes": ["Two nearby atoms of unlike elements, from among Ba and Mg, were exchanged in a supercell of 60 atoms that repeats every 11.5 Å, and all atoms were relaxed in the fixed cell.", "Only the neutral defect was calculated, though in a crystal with a gap a charged one may cost less.", "The remaining notes are on the crystal's structure and ground state.", "The gap in r²SCAN+rVV10 is typically 20 to 30% too narrow, by our tests."], "structure": {"cell": {"a": 4.354, "c": 7.581}, "sites": [["Ba", "1a", 0, 0, 0], ["Mg", "2d", "1/3", "2/3", 0.3772], ["P", "2d", "1/3", "2/3", 0.7231]], "relaxed_in": "r²SCAN+rVV10", "starting_structure": "a calculated one from the Materials Project"}, "values": {"energy_to_exchange_two_nearby_atoms_eV": 3.34}, "ground_state": {"method": "r²SCAN+rVV10", "program": "dft", "energy_above_hull_meV_per_atom": 0, "magnetic_order": "none"}, "notes_on_the_results": {"notes": ["The pair is Ba–Mg (3.81 Å), whose exchange takes 3.34 eV.", "The mean distance to the atoms that were nearest to each site goes from 3.27 to 3.41 Å with Mg on Ba's site (6 P, which end at 2.56 to 4.38 Å) and from 2.63 to 2.97 Å with Ba on Mg's site (4 P, which end at 2.89 to 3.09 Å). Those atoms are each site's nearest before the swap, and needn't be so afterwards. The distances that shorten by 0.4 Å or more, to under 3.6 Å, are 3 Mg–P from 3.27 to 2.58 Å and 3 Mg–Mg from 3.81 to 3.12 Å. One Mg atom moves by 1.2 Å.", "The crystal's gap in r²SCAN+rVV10 is 1.45 eV, and the swap leaves no level deep in it, and no free electrons or holes. Its filled levels lie up to about 0.1 eV above the valence band.", "A learned potential (PET-OMat) gave DFT its first guess, and found no other low minimum by pushing the atoms around this pair, leaving aside any in which it goes back."]}, "run_times": {"this_property": ["The learned potential PET-OMat, relaxations of a supercell with an antisite pair (60 atoms, 1 defect position): 52 s on 16 vCPUs (AMD EPYC).", "r²SCAN+rVV10 relaxation in a fixed cell, 2 runs (60 atoms, 4 k-points): 18 s (4 steps) and 21 s (5 steps) on 16 vCPUs (AMD EPYC).", "r²SCAN+rVV10 single point, 3 runs (60 atoms): from 27 s (4 k-points, spin-polarised) to 52 s (3×3×3 k-mesh) on 16 vCPUs (AMD EPYC), summing to 1.8 min.", "r²SCAN+rVV10 single point, 2 runs (5 atoms): 5 s (48 k-points) and 7 s (324 k-points) on 4 vCPUs (AMD EPYC).", "Together these used 54 vCPU-minutes.", "Its runs, timed or not, include those on the perfect crystal."]}}